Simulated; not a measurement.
{"formula": "CoB4O7", "space_group": "Cmcm", "property": "surface energy and band edges", "of": {"face": "(1 1 0)", "termination": "BO, with 3 O at 0.63 Å beneath it as cut"}, "method": {"name": "r²SCAN+U (U = 2.3 eV on Co) on a slab", "program": "dft", "known_error": "Magnets with a gap are untested, and on ten faces of other crystals ionisation energies were on average 0.8 eV too low in r²SCAN and 0.4 eV off in HSE06, and up to 1.7 and 1.1 too low. No slab in those tests had a U."}, "notes": ["The slab was started in the crystal's magnetic order, and no other was tried at the face.", "The band edges are the crystal's own, and leave out the face's states in the gap.", "The moments are sizes, for each element's outermost atoms, however deep those lie. Each is within a sphere whose radius is about 0.4 of its atom's shortest bond, so a change in that bond at the face changes the value by that alone.", "The cut breaks 6.1 B–O (1.56 Å) and 6.1 Co–O (2.08 Å) bonds per nm², for the two new faces together.", "In the slab's middle, the orbitals that have a U started from the crystal's own filling. Near its faces they went on from a thinner slab's, which had started from that too. The free atoms were slightly shaken. The outer ions' other fillings weren't searched, and one may lie lower.", "The slab is bare and stoichiometric. A learned potential (PET-OMat) chose its cut and starting positions, from which r²SCAN+U relaxed it, with its middle held. A reconstruction may have been missed.", "The remaining notes are on the crystal's structure and ground state.", "A real form can lie above another if it is made at high pressure or temperature. DFT can also misrank two forms, as r²SCAN puts rutile above anatase, and hcp Co above bcc.", "In our tests on oxides, the gap in r²SCAN with a U missed measured ones by 0.5 eV on average, and was about as often too wide as too narrow.", "r²SCAN+U can choose the wrong magnetic order, or give one to a crystal that really has none."], "structure": {"cell": {"a": 10.859, "b": 6.474, "c": 5.174}, "sites": [["Co", "4c", 0, 0.2421, 0.25], ["B", "8e", 0.2966, 0, 0], ["B", "8g", 0.1172, 0.808, 0.25], ["O", "4c", 0, 0.9208, 0.25], ["O", "8g", 0.22, 0.9756, 0.25], ["O", "16h", 0.1287, 0.3172, 0.5225]], "relaxed_in": "r²SCAN+U (U = 2.3 eV on Co)", "starting_structure": "a calculated one from the Materials Project", "slab": {"atoms": 144, "thickness_A": 16.7, "surface_cell": {"a": 6.32, "b": 10.35, "gamma": 90.0}}}, "values": {"surface_energy_J_per_m2": 0.58, "ionisation_energy_eV": 7.06, "electron_affinity_eV": 3.09, "gap_at_face_eV": 3.18, "empty_surface_states_below_conduction_bottom_eV": 0.79, "tensile_surface_stress_averaged_over_directions_N_per_m": 1.4, "outer_atoms_move_out_from_slab_middle_A": {"O": -0.04, "B": -0.33}, "moment_within_spheres_of_topmost_atoms_μB": {"Co": 2.58}, "their_moment_within_spheres_in_the_crystal_μB": {"Co": 2.61}}, "ground_state": {"method": "r²SCAN+U", "program": "dft", "energy_above_hull_meV_per_atom": 24, "magnetic_order": "antiferromagnetic"}, "notes_on_the_results": {"notes": ["A calculation of the band edges in HSE06 failed.", "The remaining notes are on the crystal's structure and ground state.", "The crystal lies 24 meV per atom above another structure of this formula, one from the Materials Project in space group Pbca."]}, "run_times": {"this_property": ["The learned potential PET-OMat, first guess at the structure, which DFT may not use (48 atoms): 12 s on 4 vCPUs (AMD EPYC).", "The learned potential PET-OMat, screening and relaxations of candidate slabs, 4 runs: from 2.5 min (at most 96 atoms, 1 face) to 14 min (at most 200 atoms, 8 faces) on 16 vCPUs (AMD EPYC), summing to 29 min.", "r²SCAN+U relaxation in a fixed cell, 9 runs (spin-polarised): from 61 s (48 atoms, 9 k-points, cell with vacuum, 6 steps) to 4.0 min (144 atoms, 6 k-points, cell with vacuum, 6 steps) on 16 vCPUs (AMD EPYC), summing to 18 min.", "r²SCAN+U single point, 12 runs (spin-polarised): from 15 s (48 atoms, 4 k-points, cell with vacuum) to 2.0 min (144 atoms, 8 k-points, cell with vacuum) on 16 vCPUs (AMD EPYC), summing to 10 min.", "r²SCAN+U single point with band energies, 5 runs (spin-polarised): from 13 s (48 atoms, 18 k-points, bands at 1 k-point) to 4.5 min (144 atoms, 8 k-points, bands at 17 k-points, cell with vacuum) on 16 vCPUs (AMD EPYC), summing to 11 min.", "HSE06 single point with band energies (48 atoms, 18 k-points, bands at 3 k-points, spin-polarised): 71 s on 16 vCPUs (AMD EPYC).", "HSE06 single point, unfinished, 2 runs (96 atoms, 4 k-points, spin-polarised, cell with vacuum): 10 h each on 16 vCPUs (AMD EPYC).", "HSE06 single point (48 atoms, 4 k-points, spin-polarised, cell with vacuum): 24 min on 16 vCPUs (AMD EPYC).", "Together these used 345 vCPU-hours.", "These runs were for 3 cuts of its faces together."]}}